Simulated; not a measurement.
{"property": "XPS core-level shifts at a defect", "host": "zinc-blende CdTe", "formula": "CdTe", "space_group": "F-43m", "defect": "In on a site of Cd", "symbol": "In_Cd(+1)", "charge": 1, "series": ["Core-level shifts of the host's atoms around a guest on a site of Cd in zinc-blende CdTe"], "method": "Every value is calculated by DFT, and not measured, in the plane-wave PAW program VASP 6.6.1. The cell has 216 sites, on a lattice from r²SCAN in our DFT code, with one mean-value k-point, a cutoff of 320 eV and the PAW files Cd, In_d and Te_GW. The start is the lowest state of this charge in an earlier search of many sites, shapes and spins, in r²SCAN and HSE06. Its relaxation is in the meta-GGA r²SCAN, as a closed shell. That state's bonds, charges and core levels are used to choose at most three atoms, within 5.5 Å of the defect. On that structure, r²SCAN, the screened hybrid HSE06 and the GGA PBEsol give each one's binding energy as the difference of two total energies (ΔSCF), without and with a whole core hole. Its electron leaves the cell, the valence electrons relax, and the atoms and the other core electrons are held. The hole has no spin, and there is no spin–orbit coupling. Such an energy holds a constant of the PAW file, so only its shift is given, from a reference in the same supercell. Our own code aligns each cell with the perfect one by its far atoms' core levels, and takes out the potential of a charged defect's images, as Kumagai and Oba's point charges (Phys. Rev. B 89, 195205) in the crystal's calculated static permittivity. Bader charges are from critic2, with the smooth valence density summed in the whole density's basins, so they can differ from all-electron ones. The warm-ups start from neutral atoms' density, which in a charged cell draws a harmless warning from VASP's mixer (BRMIX).", "definitions": "A positive shift is to a higher binding energy. It's that between two peaks of one sample, with one Fermi level, in the limit of few defects. A defect that moves the Fermi level also moves all the peaks together, which isn't counted. A charged defect's own potential is counted, with no screening by free carriers or by a nearby defect of the other sign. The initial-state part is from the Kohn–Sham core level in the ground state, and the screening part is the rest, which is negative where the electrons screen the hole better than at the reference. The final state is the one that an SCF with a closed shell reached, and there are no satellites, widths or intensities. Few atoms lie beside a dilute defect, so a shift doesn't show that its peak could be seen. A small v is a vacancy.", "lab_check": "This method missed its lab check, whose mark was a mean miss of 25%. On 36 shifts of a host's atom with one or two known bonds changed, r²SCAN's mean miss was 0.63 eV, or 56% of the measured shifts' mean size (59% in HSE06 and 52% in PBEsol). Of the 34 that were measured at 0.3 eV or more, it gave 33 the right sign and 1 almost no shift, but it gave the smaller shift of Si–H in silicon the wrong sign. All are lines of O, C, Si, Ge or As, so no metal's line was checked, and none was measured at a lone defect in a bulk crystal. They are of the same bond at a surface, at an interface or in a film, where its strain, screening and charge differ. Our shift was too large in 13 of the 14 where our defect was charged (mostly O–H), and too small in 15 of the 22 where it was neutral. On 6 shifts between two forms of a guest, mostly in heavily doped or implanted samples, r²SCAN's mean miss was 2.55 eV (89%), with every sign right. Most of that miss is from two shifts in SiO₂ between forms of opposite charge, which it made about 2.5 times too large.", "known_error": "In our tests in r²SCAN, a cell about twice as large moved 35 shifts at 16 charged defects by a mean 0.02 eV (1.5% of their mean size) and at most 0.08, and 12 shifts at 6 neutral ones by a mean 0.04 eV (6%) and at most 0.15, at a deep defect in silicon. A cutoff of 600 eV with harder PAW files for the light elements moved 20 shifts by a mean 0.01 eV (0.7%). Like atoms' core levels in the perfect cells differ by up to 0.04 eV, and mostly by under 0.01, so a shift of under 0.1 eV means little. Searching 61 defects again, with three times the random moves, found a lower state at 7 of their 183 stable charges (4%).", "notes": ["In's own line isn't given, as this defect is the reference for In's other forms in this crystal."], "lines": [{"line": "Te 3d", "atom": "Te3", "which": "the Te whose bonds the defect changes most, or one of several such, which is on or near a site of its own, 2.8 Å from the nearest part of the defect", "neighbours_in_r²SCAN": "1 In at 2.83 Å and 3 Cd at 2.89 Å", "Bader_charge_in_r²SCAN_e": -0.59, "against": "the line of Te in the perfect crystal", "shift_eV": {"r²SCAN": 0.54, "HSE06": 0.56, "PBEsol": 0.49}, "agreement_between_methods": "The three methods agree on the sign. They span 0.07 eV, or 13% of their mean size.", "parts_in_r²SCAN_eV": {"initial_state": 0.58, "screening": -0.04}, "alignment_and_images_included_in_r²SCAN_eV": 0.21, "reference_sites_in_r²SCAN": [{"neighbours": "4 Cd at 2.84 Å", "Bader_charge_e": -0.6}]}, {"line": "Cd 3d", "atom": "Cd15", "which": "of the Cd at and around the defect, the one with the largest initial-state shift, which is on or near a site of its own, 4.7 Å from the nearest part of the defect", "neighbours_in_r²SCAN": "4 Te at 2.83 to 2.89 Å", "Bader_charge_in_r²SCAN_e": 0.6, "against": "the line of Cd in the perfect crystal", "shift_eV": {"r²SCAN": 0.29, "HSE06": 0.3, "PBEsol": 0.27}, "agreement_between_methods": "The three methods agree on the sign. They span 0.03 eV, or 10% of their mean size.", "parts_in_r²SCAN_eV": {"initial_state": 0.3, "screening": -0.01}, "alignment_and_images_included_in_r²SCAN_eV": 0.2, "reference_sites_in_r²SCAN": [{"neighbours": "4 Te at 2.84 Å", "Bader_charge_e": 0.6}]}], "structure_in_r²SCAN": {"shape": "One In lies on a 4-fold site of Cd, with 4 Te at 2.83 Å.", "largest_force_eV_per_Å": 0.01, "triplet_above_the_closed_shell_at_this_structure_and_k_point_eV": 1.61, "nearest_and_most_shifted_atoms": {"columns": "atom, x, y and z (Å from the defect's middle), Bader charge (e), and initial-state shift (eV; Cd 3d and Te 3d) from its own site in the perfect crystal, or for one of the defect's own atoms from its reference", "rows": ["In1 0.000 0.000 0.000 +0.83 –", "Te2 -1.633 1.631 -1.632 -0.59 +0.58", "Te3 1.633 1.631 1.633 -0.59 +0.58", "Te4 1.632 -1.634 -1.631 -0.59 +0.58", "Te5 -1.631 -1.634 1.633 -0.59 +0.58", "Cd6 -0.043 3.300 3.301 +0.60 +0.30", "Cd7 0.041 3.299 -3.301 +0.60 +0.30", "Cd8 3.300 -0.044 3.301 +0.60 +0.30", "Cd9 3.301 3.300 -0.043 +0.60 +0.30", "Cd10 3.300 0.041 -3.301 +0.60 +0.30", "Cd11 -3.302 3.299 0.043 +0.60 +0.30", "Cd12 -3.301 0.040 3.301 +0.60 +0.30", "Cd13 3.300 -3.302 0.042 +0.60 +0.30", "Cd14 0.042 -3.302 3.300 +0.60 +0.30", "Cd15 -3.301 -0.043 -3.301 +0.60 +0.30", "Cd16 -3.301 -3.301 -0.042 +0.60 +0.30"]}, "primitive_cell_Å": ["3.2787 -3.2787 0.0000", "-3.2787 0.0000 -3.2787", "3.2787 3.2787 0.0000"], "supercell_matrix": [[-3, -6, -3], [-3, 0, 3], [-3, 0, -3]], "nearest_image_Å": 19.7}, "run_times": ["r²SCAN relaxation in VASP, with core levels and a triplet's single point (216 atoms): 1,960 s on 16 vCPUs (Intel Xeon).", "r²SCAN relaxation of the perfect cell in VASP, with core levels (216 atoms): 1,719 s on 16 vCPUs (AMD EPYC).", "r²SCAN single point in VASP, and its Bader charges in critic2, 2 runs (216 atoms): 2,053 to 2,111 s each on 16 vCPUs (AMD EPYC, Intel Xeon).", "r²SCAN single points without a core hole and with each, in VASP, from a semilocal warm-up, 3 runs (216 atoms): 1,744 to 5,173 s each on 16 vCPUs (AMD EPYC, Intel Xeon).", "HSE06 single point without a core hole, in VASP, from a semilocal warm-up, 2 runs (216 atoms): 5,432 to 5,639 s each on 16 vCPUs (AMD EPYC, Intel Xeon).", "HSE06 single point with a core hole, in VASP, from a semilocal warm-up, 4 runs (216 atoms): 4,794 to 8,454 s each on 16 vCPUs (AMD EPYC).", "PBEsol single points without a core hole and with each, in VASP, from a semilocal warm-up, 3 runs (216 atoms): 1,318 to 1,795 s each on 16 vCPUs (AMD EPYC, Intel Xeon).", "PBEsol single point without a core hole, in VASP, from a semilocal warm-up (216 atoms): 646 s on 16 vCPUs (Intel Xeon)."]}